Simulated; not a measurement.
{"formula": "KBiF6", "space_group": "P4_2/mcm", "property": "refractive index and optical absorption", "method": {"name": "r²SCAN by independent particles, moved to HSE06's gap, without excitons, local fields, phonons or spin–orbit coupling", "program": "dft", "known_error": "In our tests on 54 crystals with direct gaps over 1.2 eV, it missed the refractive index measured below the gap by 3% on average, while Abbe numbers were about a quarter too high, and absorption near the edge was often only half the measured."}, "notes": ["If p, d or f levels of Bi form a band edge, spin–orbit coupling mixes them, which can brighten a weak or forbidden transition, though not one that parity forbids, and can shrink the spread between polarisations.", "The onsets rest on HSE06's gap, which is too narrow in such halides, and leave out excitons, which lower a real edge and so take back part of that error. In our tests on five, that gap lay from 1.5 eV under the measured edge of absorption to 0.3 above it.", "The remaining notes are on the crystal's structure and ground state.", "The gap of a halide in r²SCAN is typically 25 to 35% too narrow, by our tests."], "caution": "Some of these results are doubtful; see the notes after them.", "structure": {"cell": {"a": 5.398, "c": 9.637}, "sites": [["K", "2b", 0, 0, 0.25], ["Bi", "2c", 0.5, 0.5, 0], ["F", "4i", 0.2363, 0.2363, 0], ["F", "8o", 0.3119, 0.3119, 0.3556]], "relaxed_in": "r²SCAN", "starting_structure": "a calculated one from the Materials Project"}, "values": {"refractive_index_at_long_wavelengths": 1.47, "electronic_permittivity": 2.16, "refractive_index_at_589_nm": 1.49, "refractive_index_at_589_nm_by_polarisation": {"across c": 1.49, "along c": 1.48}, "birefringence_at_long_wavelengths": 0.006, "birefringence_at_589_nm": 0.006, "abbe_number": 46, "onset_of_direct_absorption_at_1_per_μm_eV": 5.51, "onset_above_band_gap_eV": 0.16, "onset_of_direct_absorption_at_10_per_μm_eV": 5.84, "direct_absorption_at_589_nm_per_μm": 0, "efficiency_of_an_ideal_solar_cell_0.5_μm_thick_by_direct_absorption_percent": 0.0}, "ground_state": {"method": "r²SCAN", "program": "dft", "energy_above_hull_meV_per_atom": 5, "magnetic_order": "none"}, "notes_on_the_results": {"notes": ["Every transition is moved up by 1.47 eV, which makes the least direct gap 5.35 eV, as in HSE06. That is also its band gap.", "The transition across r²SCAN's least direct gap, at Γ, is forbidden or nearly so: its Kane energy 2|p|²/m is under 0.01 eV. The first transition at that point whose mean Kane energy is 1 eV or more lies 0.47 eV higher.", "Some polarisation reaches 1 per μm at 5.48 eV, and at 5.66 eV all of them do, a spread of 0.17 eV. By axis, it is first reached at 5.66 eV across c and 5.48 eV along c.", "Up to 12 eV, the mean ε₂, smoothed, has peaks of 1.5 at 6.4 eV and 7.5 at 8.7 eV.", "Spin–orbit coupling, which is left out, widens the least direct gap by 0.05 eV, and may move the onsets by as much.", "The remaining notes are on the crystal's structure and ground state.", "The crystal's relaxation began in space group P-4c2 with 16 atoms in the primitive cell, and ended within 0.03 Å of the higher symmetry of space group P4_2/mcm.", "The crystal lies 5 meV per atom above another structure of this formula, one built by analogy with a form of RbBiF₆, in space group R-3."]}, "run_times": {"this_property": ["HSE06 single point with band energies (16 atoms, 18 k-points, bands at 5 k-points): 21 s on 16 vCPUs (AMD EPYC).", "r²SCAN single point with independent-particle optics, 2 runs (16 atoms, 64 k-points): 17 s (1 k-point for the optics, 31 empty bands) and 3.5 min (57 empty bands) on 4 vCPUs (AMD EPYC).", "Together these used 21 vCPU-minutes."]}}